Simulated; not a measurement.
{"formula": "CuRhO2", "space_group": "R-3m", "property": "quasiparticle band gap", "method": {"name": "G₀W₀ from r²SCAN with the DFT code's correction for the incomplete basis, without phonons or spin–orbit coupling, but for the values that name the coupling", "program": "The DFT code, with the basis correction from", "known_error": "In our tests on 40 compounds of Cu, G₀W₀ from r²SCAN with the basis correction and the self-energy's diagonal alone missed 26 measured band gaps by 0.3 eV on average (by 14% in the median) and by 0.8 at worst, and was too wide in 6 and too narrow in 20. It lay from 0.19 eV below to 0.78 eV above the 14 measured optical gaps, which excitons can lower, and differed from them by 7% in the median. Spin–orbit coupling was included in those tests."}, "notes": ["For the gap with spin–orbit coupling, each band edge is moved as the coupling moves it in r²SCAN.", "Coordinates of k are in the reciprocal axes of the conventional cell."], "values": {"band_gap_eV": 1.81, "gap_type": "indirect", "valence_top_at": "near k = (0.29, 0.36, 1)", "conduction_bottom_at": "near k = (0, 0.32, 0.96)", "least_direct_gap_eV": 2.3, "least_direct_gap_at": "near k = (0, 0.31, 0.94)", "numerical_error_eV": 0.25, "quasiparticle_weight_at_valence_top": 0.69, "quasiparticle_weight_at_conduction_bottom": 0.73, "gap_between_the_same_states_in_r²SCAN_eV": 1.0, "gap_between_the_same_states_with_bare_exchange_eV": 10.9, "band_gap_with_spin_orbit_eV": 1.82, "least_direct_gap_with_spin_orbit_eV": 2.3}, "measured": ["Measured: band gap 1.9 eV (3-layer polytype, powder, absorption edge in diffuse reflectance).", "Measured: optical gap 1.9 eV (roughly, at an unstated temperature, by diffuse reflectance, on a powder)."], "structure": {"cell": {"a": 3.085, "c": 17.024}, "sites": [["Cu", "3a", 0, 0, 0], ["Rh", "3b", 0, 0, 0.5], ["O", "6c", 0, 0, 0.1072]], "relaxed_in": "r²SCAN", "starting_structure": "a measured one from the Crystallography Open Database"}, "ground_state": {"method": "r²SCAN", "program": "dft", "energy_above_hull_meV_per_atom": 0, "band_gap_eV": 0.99, "magnetic_order": "none"}, "notes_on_the_results": {"notes": ["On 392 k-points, with the screening and the empty bands cut off at 100 eV, G₀W₀'s gap is an unconverged 1.65 eV between the final edge states. Extrapolating the mesh, from 256 and 392 points, changes that by −0.01 eV. The DFT code's own correction for the incomplete basis, taken from two further runs on that finer mesh, one without it and one with it and with the program's own choice of bands and screening cutoff, changes it by +0.17 eV. An edge lies between the mesh's points, where the correction is interpolated. The numerical error is about ±0.25 eV, mostly from the basis. The basis's share of that error isn't measured for this crystal, but is taken as 40% of the correction, and at least 0.25 eV.", "The compact d levels of Cu and Rh converge very slowly with the basis in GW, so where they form a band edge, the gap rests on the DFT code's correction for that basis, and may be off by a few tenths of an eV. Its accuracy isn't established for Rh, where the error may be larger.", "Spin–orbit coupling changes r²SCAN's gap by under 0.02 eV.", "As is usual, this G₀W₀ takes only the self-energy's diagonal, and linearises the quasiparticle equation. The weights Z are from the runs without the basis correction.", "The DFT code gives the quasiparticle levels and their correction for the basis, and our own scripts extrapolate them in k-points and interpolate them onto a denser mesh of k-points."]}, "run_times": {"this_property": ["G₀W₀@r²SCAN quasiparticle energies with their ground state (4 atoms, 256 k-points, 130 bands, 100 eV screening cutoff): 18 s on 4 vCPUs (Intel Xeon).", "G₀W₀@r²SCAN quasiparticle energies with their ground state (4 atoms, 392 k-points, 130 bands, 100 eV screening cutoff): 12 s on 16 vCPUs (Intel Xeon).", "r²SCAN single point with band energies, 2 runs (4 atoms, 256 k-points): 5 s (bands at 5 k-points) and 6 s (bands at 75 k-points) on 4 vCPUs (Intel Xeon).", "G₀W₀@r²SCAN quasiparticle energies without the basis correction, with their ground state (4 atoms, 392 k-points, 130 bands, 100 eV screening cutoff): 48 s on 4 vCPUs (Intel Xeon).", "G₀W₀@r²SCAN quasiparticle energies with the basis correction, with their ground state (4 atoms, 392 k-points, 104 bands, 100 eV screening cutoff): 59 s on 4 vCPUs (Intel Xeon).", "r²SCAN+SOC single point with band energies (4 atoms, 256 k-points, with a search for the band edges over many further k-points): 8 s on 4 vCPUs (Intel Xeon).", "Together these used 13 vCPU-minutes."]}}